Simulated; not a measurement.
{"formula": "Zr6PdIn", "space_group": "Pm-3", "property": "relaxed structure and formation energy", "method": {"name": "r²SCAN", "program": "dft", "known_error": "On alloys and other crystals with few anions or none in our tests, it missed measured formation enthalpies by 0.05 eV per atom and volumes by 1.5% on average. Its competing phases and elements may have used any of our builds. Put on one zero, their energies agreed within 0.13 meV per atom in nine of ten, but about one magnetic run in fifty ended in another state."}, "notes": ["A learned potential took the relaxation's first steps, and DFT finished it. No distortion of lower symmetry was looked for, except any that an order of spins or orbitals brings, so the crystal may be unstable against one.", "The hull is built from a list of measured and predicted phases of these elements, in the same method. Most of those were relaxed by a learned potential and then loosely by DFT, which in a few left the potential's cell as it was.", "In our tests the cohesive energies of 22 transition metals missed by 0.4 eV per atom on average, and a compound carries its elements' errors in proportion.", "The states at the Fermi level are averaged over about 0.1 eV.", "The formation energy is relative to ω-Zr (lower in r²SCAN than its usual form), fcc Pd (ferromagnetic in r²SCAN, unlike the real metal; the moments lower that metal by about 10 meV per Pd atom) and tetragonal In.", "Our list of phases has no other structure of this formula, so none was compared."], "caution": "Some of these results are doubtful; see the notes after them.", "values": {"formation_energy_eV_per_atom": -0.285, "energy_above_hull_meV_per_atom": 48, "cohesive_energy_eV_per_atom": 5.36, "band_gap_eV": 0.0, "states_at_fermi_level_per_eV_per_atom": 1.09, "unenhanced_sommerfeld_coefficient_mJ_per_K2_per_mol_of_atoms": 2.56, "density_g_per_cm3": 7.46, "volume_Å3_per_atom": 21.38, "magnetic_order": "ferromagnetic", "kind_of_order_is_decided_in_this_method": false, "net_moment_μB_per_formula_unit": 0.4, "dimensions_of_bonding": 3, "is_polar": false, "nearest_neighbours_Å": {"Zr–Zr": 2.71, "Zr–Pd": 3.09, "Zr–In": 3.12}, "neighbours": {"Zr": "10 Zr (1 at 2.71, 1 at 2.84 and 8 at 3.40 Å), 2 Pd at 3.09 Å and 2 In at 3.12 Å", "Pd": "12 Zr at 3.09 Å [icosahedron]", "In": "12 Zr at 3.12 Å [icosahedron]"}, "lowest_mixture_of_other_formulas": [{"formula": "Zr3In", "space_group": "Pm-3m", "share_of_atoms": 0.5, "formation_energy_eV_per_atom": -0.298, "structure_is_from": "the Materials Project"}, {"formula": "Zr2Pd", "space_group": "I4/mmm", "share_of_atoms": 0.375, "formation_energy_eV_per_atom": -0.49, "structure_is_from": "the Materials Project"}, {"formula": "Zr", "share_of_atoms": 0.125}], "energy_above_that_mixture_meV_per_atom": 48}, "structure": {"cell": {"a": 5.551}, "sites": [["Zr", "6f", 0.2444, 0, 0.5], ["Pd", "1a", 0, 0, 0], ["In", "1b", 0.5, 0.5, 0.5]], "relaxed_in": "r²SCAN", "before_relaxation": {"source": "a calculated one from the Alexandria database", "space_group": "Pm-3", "cell": {"a": 5.563}, "sites": [["Zr", "6f", 0.2456, 0, 0.5], ["Pd", "1a", 0, 0, 0], ["In", "1b", 0.5, 0.5, 0.5]]}}, "notes_on_the_results": {"notes": ["Its moments are too faint for the states to be ranked, so the kind of order isn't decided.", "DFT often gives a metal weak moments that the real one lacks, so this one's may not be real."]}, "run_times": {"relaxation_and_ground_state": ["The learned potential PET-MAD, first guess at the structure, which DFT may not use (8 atoms): 8 s on 4 vCPUs (AMD EPYC).", "r²SCAN single point, 7 runs (8 atoms): from 5 s (54 k-points, spin-polarised) to 39 s (250 k-points, spin-polarised, light settings) on 4 vCPUs, summing to 1.8 min.", "r²SCAN single point, 2 runs (16 atoms, 5×5×5 k-mesh, spin-polarised, light settings): 16 to 25 s each on 16 vCPUs.", "r²SCAN relaxation (8 atoms, 250 k-points, spin-polarised, 5 steps): 18 s on 16 vCPUs (Intel Xeon).", "r²SCAN single point with band energies (8 atoms, 500 k-points, bands at 98 k-points, spin-polarised): 13 s on 16 vCPUs (Intel Xeon).", "Together these used 27 vCPU-minutes."]}}